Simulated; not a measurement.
{"formula": "MgCd(NO2)4·2H2O", "space_group": "C2/c", "property": "refractive index and optical absorption", "method": {"name": "r²SCAN by independent particles, moved to HSE06's gap, without excitons, local fields, phonons or spin–orbit coupling", "program": "dft", "known_error": "In our tests on 54 crystals with direct gaps over 1.2 eV, it missed the refractive index measured below the gap by 3% on average, while Abbe numbers were about a quarter too high, and absorption near the edge was often only half the measured."}, "notes": ["Local fields, which are strong in a molecule or a molecular ion, would lower the index most along its bonds, and can halve the birefringence.", "The nitrite ion also absorbs light near 3.5 eV, by an excitation within the ion, which a band gap leaves out (in water at 354 nm: Holliman et al., 2017, Sci. Rep. 7, 11105).", "Coordinates of k are in the reciprocal axes of the conventional cell.", "The remaining notes are on the crystal's structure and ground state.", "The gap in r²SCAN is typically 20 to 30% too narrow, by our tests."], "values": {"refractive_index_at_long_wavelengths": 1.58, "electronic_permittivity": 2.51, "refractive_index_at_589_nm": 1.61, "refractive_index_at_589_nm_by_polarisation": {"along b": 1.53, "at 4° from a": 1.64, "nearly perpendicular to the ab plane": 1.65}, "birefringence_at_long_wavelengths": 0.12, "birefringence_at_589_nm": 0.129, "abbe_number": 38, "onset_of_direct_absorption_at_1_per_μm_eV": 4.66, "onset_above_band_gap_eV": 0.13, "onset_of_direct_absorption_at_10_per_μm_eV": 6.37, "direct_absorption_at_589_nm_per_μm": 0, "efficiency_of_an_ideal_solar_cell_0.5_μm_thick_by_direct_absorption_percent": 0.0}, "structure": {"cell": {"a": 11.405, "b": 6.893, "c": 12.002, "beta": 91.63}, "sites": [["Mg", "4c", 0.25, 0.25, 0], ["Cd", "4e", 0, 0.0125, 0.25], ["N", "8f", 0.0093, 0.2825, 0.9205], ["N", "8f", 0.1781, 0.3133, 0.2283], ["H", "8f", 0.1813, 0.4014, 0.4323], ["H", "8f", 0.1801, 0.3962, 0.5609], ["O", "8f", 0.078, 0.2431, 0.6398], ["O", "8f", 0.0976, 0.1777, 0.9013], ["O", "8f", 0.1224, 0.2727, 0.3131], ["O", "8f", 0.1538, 0.2032, 0.1467], ["O", "8f", 0.2153, 0.4637, 0.4989]], "relaxed_in": "r²SCAN", "starting_structure": "a measured one from the Crystallography Open Database"}, "ground_state": {"method": "r²SCAN", "program": "dft", "energy_above_hull_meV_per_atom": 99, "magnetic_order": "none"}, "notes_on_the_results": {"notes": ["Every transition is moved up by 1.52 eV, which makes the least direct gap 4.56 eV, as in HSE06. The band gap in HSE06 is 4.53 eV, and without phonons nothing is absorbed between the two.", "The transition across r²SCAN's least direct gap, at a point near k = (1, 0.2, 0), is weak: its Kane energy 2|p|²/m is 0.01 eV, as a mean over polarisations. The first transition at that point whose mean Kane energy is 1 eV or more lies 2.41 eV higher.", "Some polarisation reaches 1 per μm at 4.59 eV, and at 4.81 eV all of them do, a spread of 0.22 eV. The first polarisation lies at 18° from c and the last along b, 90° apart.", "Up to 12 eV, the mean ε₂, smoothed by 0.1 eV, has peaks of 0.42 at 5.4 eV, 6.3 at 7.1 eV, 0.69 at 8.6 eV and 2.1 at 11.3 eV.", "The onsets share the error of HSE06's gap. In our tests on crystals other than halides to which it gave 4 to 6 eV, HSE06 missed 14 measured band gaps by 0.4 eV on average, nearly always too narrow, and 28 edges of absorption by as much, either way."]}, "run_times": {"this_property": ["HSE06 single point with band energies (40 atoms, 16 k-points, bands at 5 k-points): 24 s on 16 vCPUs (AMD EPYC).", "r²SCAN single point with independent-particle optics (40 atoms, 48 k-points, 221 bands, k·p interpolation between the k-points): 40 s on 16 vCPUs (AMD EPYC).", "r²SCAN single point with independent-particle optics (40 atoms, 48 k-points, 1 k-point for the optics, 59 empty bands): 25 s on 16 vCPUs (AMD EPYC).", "Together these used 24 vCPU-minutes."]}}